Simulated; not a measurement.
{"formula": "CaHfPt2", "space_group": "P4/mmm", "property": "optical response and colour of a metal", "method": {"name": "r²SCAN", "program": "dft", "known_error": "In our tests on 21 metals, its reflectance near 633 nm missed the measured one by 4 percentage points in the median, but by 19 to 28 in copper, TiN and AuAl₂, and in an earlier test by 38 in VN."}, "notes": ["The spectrum is that of independent particles, without local fields or spin–orbit coupling. The free electrons' damping isn't calculated, but taken as 0.1 eV. The transitions between bands are smeared by 0.1 eV, and their lifetimes, which would smooth peaks and dips, are left out.", "A reflectance is a flat surface's at normal incidence, and the colour is that of its mirror reflection in daylight. They and ε are means over polarisations. The film is free-standing and has that mean ε, and the sunlight is AM1.5G. The sphere is far smaller than the wavelength, and a value for a range is a mean over photon energy.", "The lowest plasmon is taken as the first energy at which ε₁ rises through zero with an ε₂ under 2, or under 5 if that zero is sharp. The strongest peak of energy loss can lie far higher. Over 8 eV ε₁ often grazes zero, so the plasmon can be many eV wide, and another zero could have counted. Its energy hasn't been tested against measurement."], "structure": {"cell": {"a": 3.339, "c": 7.18}, "sites": [["Ca", "1a", 0, 0, 0], ["Hf", "1b", 0, 0, 0.5], ["Pt", "2h", 0.5, 0.5, 0.2939]], "relaxed_in": "r²SCAN", "starting_structure": "a calculated one from the Open Quantum Materials Database"}, "values": {"unscreened_plasma_energy_of_free_electrons_eV": 5.46, "least_unscreened_plasma_energy_over_polarisations_eV": 4.89, "polarisation_of_plasmon_and_onset": "across c", "lowest_plasmon_eV": 12.52, "interband_onset_eV": null, "reflectance_percent": {"450 nm": 38, "550 nm": 51, "633 nm": 61, "650 nm": 62}, "permittivity_at_633_nm": {"ε1": -5.7, "ε2": 9.4}, "interband_ε2": {"0.5 eV": 46, "0.75 eV": 42, "1 eV": 36, "1.25 eV": 19, "1.5 eV": 13, "2 eV": 8.8, "3 eV": 6.4, "5 eV": 11}, "plasmonic_quality_−ε1/ε2_at_633_nm": 0.61, "colour_CIELAB": {"L*": 77, "a*": 3, "b*": 15, "C*": 16}, "sunlight_absorbed_by_an_opaque_piece_percent": 39, "daylight_through_a_10_nm_film_percent": 45, "width_of_hyperbolic_range_eV": 0.0, "absorption_of_a_small_sphere_in_water_um2_per_um3": {"400 to 700 nm": 29, "700 to 1350 nm": 5.4}, "mean_interband_ε2_from_800_to_2500_nm": 30}, "ground_state": {"method": "r²SCAN", "program": "dft", "energy_above_hull_meV_per_atom": 11, "magnetic_order": "none"}, "notes_on_the_results": {"notes": ["The free electrons' plasma energy is 5.46 eV (5.7 across c and 4.9 along c). The plasmon is given for light polarised across c, where the crystal conducts best. That polarisation's ε₁ first rises through zero at 2.89 eV, but with an ε₂ of 5.5 that is too damped to count as a plasmon. The lowest zero that is sharp, or has little loss, is the plasmon at 12.52 eV.", "Up to 8 eV, the mean ε₂ of the transitions between bands has local peaks of 47 at 0.5 eV and 12 at 5.3 eV. For light polarised across c, the ε₂ of the transitions between bands is already over 1 at 0.3 eV, the lowest energy that is looked at, so no onset is given. A clear window, in which it stays under 1 just above the plasmon, is looked for only where the plasmon lies under 5 eV.", "At 633 nm, by axis, ε is −9.2 + 7.9i across c and 1.1 + 12i along c. Depending on the polarisation, it reflects 69% across c and 44% along c, a contrast of 25 points.", "Between 0.5 and 5 eV, a small sphere of it in water absorbs with its most prominent peak at 2.60 eV, where its cross-section for each volume is 37 μm² per μm³ and ε is −1.9 + 5.7i for the polarisation that absorbs most. The sphere's plasmon needs ε₁ near −3.5 and a small ε₂.", "From 1.36 eV to 2.89 eV, ε₁ is negative for one polarisation and positive for another, and that is the widest of several such stretches. But to count as hyperbolic it has to be larger in size than ε₂ in both, and no such range is 0.05 eV wide. Within that stretch it comes nearest at 1.57 eV, where ε is −20 + 13i across c and 4.5 + 13i along c."]}, "run_times": {"this_property": ["r²SCAN single point with independent-particle optics (4 atoms, 726 k-points, 44 empty bands): 7.4 min on 4 vCPUs (AMD EPYC)."]}}